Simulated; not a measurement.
{"formula": "Ca2ReN3", "space_group": "C2/c", "property": "electric field gradients and quadrupole couplings", "method": {"name": "r²SCAN", "program": "dft", "known_error": "In our tests on 74 crystals, 83 quadrupole couplings of various elements lay typically 10% from the measured ones, and within 25% four times in five, though small ones can be far off."}, "notes": ["The gradients are for atoms at rest. Vzz is the tensor's principal value of largest size. A coupling is the size of eQVzz/h, for the isotope's tabulated quadrupole moment Q (Stone, IAEA, INDC(NDS)-0833, 2021). A site's number counts its element's sites in the structure's order. The gradients are calculated with harder PAW data than usual, which can change the gradients at elements other than Re by about a tenth.", "Spin–orbit coupling is left out, which can move the gradients at and beside Re. In our tests it moved some heavy elements' by next to nothing, and Bi's in Bi₂Se₃ by over half."], "caution": "Some of these results are doubtful; see the notes after them.", "values": {"sites": {"Ca1": {"Vzz_1e21_V_per_m2": -2.9, "asymmetry": 0.34, "isotope": "43Ca", "quadrupole_coupling_size_MHz": 2.87, "highest_NQR_line_MHz": 0.607}, "Ca2": {"Vzz_1e21_V_per_m2": 1.88, "asymmetry": 0.71, "isotope": "43Ca", "quadrupole_coupling_size_MHz": 1.86, "highest_NQR_line_MHz": 0.376}, "Re": {"Vzz_1e21_V_per_m2": -20.8, "asymmetry": 0.98, "isotope": "187Re", "quadrupole_coupling_size_MHz": 974, "highest_NQR_line_MHz": 258}, "N1": {"Vzz_1e21_V_per_m2": -1.6, "asymmetry": 0.8, "isotope": "14N", "quadrupole_coupling_size_MHz": 0.793, "highest_NQR_line_MHz": 0.753}, "N2": {"Vzz_1e21_V_per_m2": -1.23, "asymmetry": 0.97, "isotope": "14N", "quadrupole_coupling_size_MHz": 0.608, "highest_NQR_line_MHz": 0.603}, "N3": {"Vzz_1e21_V_per_m2": -3.7, "asymmetry": 0.37, "isotope": "14N", "quadrupole_coupling_size_MHz": 1.83, "highest_NQR_line_MHz": 1.54}, "N4": {"Vzz_1e21_V_per_m2": 2.36, "asymmetry": 0.36, "isotope": "14N", "quadrupole_coupling_size_MHz": 1.17, "highest_NQR_line_MHz": 0.98}}}, "structure": {"cell": {"a": 5.273, "b": 10.743, "c": 11.978, "beta": 96.82}, "sites": [["Ca", "8f", 0.2177, 0.2021, 0.3609], ["Ca", "8f", 0.238, 0.1117, 0.9226], ["Re", "8f", 0.2081, 0.4932, 0.8302], ["N", "4e", 0, 0.009, 0.25], ["N", "4e", 0, 0.3655, 0.25], ["N", "8f", 0.1916, 0.3305, 0.8775], ["N", "8f", 0.2402, 0.4105, 0.459]], "relaxed_in": "r²SCAN", "starting_structure": "a calculated one from the Alexandria database"}, "ground_state": {"method": "r²SCAN", "program": "dft", "energy_above_hull_meV_per_atom": 0, "magnetic_order": "none"}, "notes_on_the_results": {"notes": ["By Löwdin's projections, Re's d orbitals hold 5.29 electrons, and dxy + dx²−y² − (dxz + dyz)/2 − dz² is +0.22, with z along the axis of Vzz. These counts move charge from anions to cations, so they compare only between sites with like neighbours, and to about 0.03 electron. A positive imbalance makes Vzz more positive, but uneven p orbitals, which aren't counted, often outweigh it.", "At Ca1, Ca2, N1, N2, N3 and N4, a coarser mesh of k-points may change the gradient by up to a quarter, or by 0.04 × 10²¹ V/m² where it is small.", "Where the asymmetry is near 1, Vzz's sign and axis say little.", "The remaining notes are on the crystal's structure and ground state.", "The ground state's bands, in r²SCAN, touch or overlap only slightly, and that functional can close a real gap."]}, "run_times": {"this_property": ["r²SCAN single point with electric field gradients, 2 runs (24 atoms, 800 eV cutoff): 67 s (320 k-points) and 1.9 min (576 k-points) on 16 vCPUs (Intel Xeon).", "r²SCAN single point (24 atoms, 320 k-points): 24 s on 16 vCPUs (Intel Xeon).", "Together these used 55 vCPU-minutes."]}}